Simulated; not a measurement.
{"formula": "Mg2RhZn3", "space_group": "R-3m", "property": "orbital make-up of the electronic states", "method": {"name": "r²SCAN, with Löwdin's projections of the states", "program": "our DFT code", "known_error": "In our tests on 61 crystals, our DFT code and VASP agreed within 0.05 eV on a centre and 1 point on a share nine times in ten, but another choice of orbitals often changes a share by 10 to 60% of itself, and typically moves a centre by 0.1 eV, or by 0.3 for an early metal's d and 0.7 for a metal's p."}, "notes": ["Our DFT code projects the states on free atoms' orbitals, made orthogonal by Löwdin's method, and our own script averages over energy, so counts and shares are approximate.", "A shell's centre is the mean energy of the middle 80% of its filled states, over all its element's atoms, and its marks are the means around their 10% and 90% points. Its count includes its share of the bonds, so a formally empty shell has one too.", "In our tests against measurement (in arXiv:1505.05245 and arXiv:2007.11150), r²SCAN put the d states of Zn and Cd 1.6 to 3.2 eV too high.", "Energies are from the Fermi level, and states are counted down to −12 eV, or −17 for Zn 3d. A shell may have gaps between its marks, so its centre is a mean and needn't be a level. Weight in a distant band can pull a mark far out, and the centre too.", "Densities of states are of both spins, and are converged to about 5%, except beside narrow peaks and in dips. Those at the Fermi level are averaged over about 0.1 eV, so beside a steep edge they take in its tail."], "caution": "Some of these results are doubtful; see the notes after them.", "values": {"filled_shells": {"Rh 4d": {"electrons_per_atom": 8.9, "centre_eV": -2.38, "lower_mark_eV": -4.2, "upper_mark_eV": -1.3}, "Zn 3d": {"electrons_per_atom": 10.0, "centre_eV": -7.57, "lower_mark_eV": -8.1, "upper_mark_eV": -7.1}}, "states_at_the_fermi_level_per_eV_per_atom": 0.38, "mean_states_per_eV_per_atom_in_ranges_from_the_fermi_level": {"−1.5 to 0 eV": 0.36, "−0.3 to 0 eV": 0.44, "0 to 0.3 eV": 0.32, "0 to 1.5 eV": 0.26}, "shares_at_the_fermi_level_percent": {"Rh 4d": 25, "Zn 3d": 1, "the rest": 73}, "states_at_the_fermi_level_per_eV_per_atom_of_its_element": {"Rh 4d": 0.58, "Zn 3d": 0.011}}, "structure": {"cell": {"a": 5.043, "c": 12.78}, "sites": [["Mg", "6c", 0, 0, 0.3688], ["Rh", "3a", 0, 0, 0], ["Zn", "9d", 0.5, 0, 0.5]], "relaxed_in": "r²SCAN", "starting_structure": "a calculated one from the Alexandria database"}, "ground_state": {"method": "r²SCAN", "program": "our DFT code", "energy_above_hull_meV_per_atom": 0, "magnetic_order": "none"}, "notes_on_the_results": {"notes": ["Within 1.5 eV of the Fermi level the density of states, per eV and atom and averaged over about 0.1 eV, is highest (0.53) at the lower end of that range. Within 1.5 eV of the Fermi level it is lowest (0.21) at +0.80 eV.", "The rest of the states lies in shells that aren't named, such as most elements' outer s, or in no orbital, as between the atoms. At the Fermi level it is so large that the named shells are a poor description. Most metals' empty p shells aren't projected on, so their neighbours' counts and shares take in part of that weight."]}, "run_times": {"this_property": ["Our DFT code, r²SCAN single point with density of states (6 atoms, 9×9×9 k-mesh, 16×16×16 k-mesh for the density of states): 10 s on 16 vCPUs (AMD EPYC)."]}}